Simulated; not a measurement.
{"formula": "Ba2IrPd3Sb4", "space_group": "P-4m2", "property": "Mössbauer parameters", "of": {"nucleus": "121Sb"}, "method": {"name": "r²SCAN", "program": "dft", "known_error": "In our tests its isomer shifts missed 16 measured ones by 0.5 mm/s on average, and its quadrupole couplings missed 83 measured ones of various elements, three of them Sb's, by 10% in the median."}, "notes": ["The parameters are for atoms at rest. Velocities are for the γ ray of 37.13 keV. The coupling is eQVzz, for the ground level's tabulated quadrupole moment Q of −543 mb (Stone, IAEA, INDC(NDS)-0833, 2021). A site's number counts its element's sites in the structure's order.", "The isomer shift is against InSb, from the density at the nucleus by a straight line that is fitted to the measured shifts of 16 sites. In our tests that line put InSb itself at +0.47 mm/s, and not at zero. How well it ranks similar crystals hasn't been tested.", "Spin–orbit coupling is left out, which can move the gradients at and beside Ir and Sb. In our tests it moved some heavy elements' by next to nothing, and Bi's in Bi₂Se₃ by over half.", "Where the asymmetry is near 1, the signs and Vzz's axis say little."], "caution": "Some of these results are doubtful; see the notes after them.", "values": {"sites": {"Sb1": {"isomer_shift_mm_per_s": -0.63, "quadrupole_coupling_mm_per_s": 10.84, "Vzz_1e21_V_per_m2": -24.7, "asymmetry": 0, "Vzz_axis": "along c"}, "Sb2": {"isomer_shift_mm_per_s": -0.73, "quadrupole_coupling_mm_per_s": 11.04, "Vzz_1e21_V_per_m2": -25.2, "asymmetry": 0, "Vzz_axis": "along c"}, "Sb3": {"isomer_shift_mm_per_s": 1.34, "quadrupole_coupling_mm_per_s": 0.28, "Vzz_1e21_V_per_m2": -0.64, "asymmetry": 0.81, "Vzz_axis": "at right angles to c"}}, "mean_isomer_shift_mm_per_s": 0.33}, "structure": {"cell": {"a": 4.751, "c": 10.766}, "sites": [["Ba", "2g", 0, 0.5, 0.2468], ["Ir", "1a", 0, 0, 0], ["Pd", "1b", 0.5, 0.5, 0], ["Pd", "2g", 0, 0.5, 0.6264], ["Sb", "1c", 0.5, 0.5, 0.5], ["Sb", "1d", 0, 0, 0.5], ["Sb", "2g", 0, 0.5, 0.8824]], "relaxed_in": "r²SCAN", "starting_structure": "a calculated one from the Alexandria database"}, "ground_state": {"method": "r²SCAN", "program": "dft", "energy_above_hull_meV_per_atom": 42, "magnetic_order": "none"}, "notes_on_the_results": {"notes": ["At Sb3, a coarser mesh of k-points changes the quadrupole coupling by 0.02 mm/s.", "By Löwdin's projections, Sb1's valence shell holds 1.62 s and 3.37 p electrons, of which the p orbital along the axis of Vzz holds 1.29 electrons, and the two across it 1.04 each on average; Sb2's valence shell holds 1.63 s and 3.37 p electrons, of which the p orbital along the axis of Vzz holds 1.29 electrons, and the two across it 1.04 each on average; Sb3's valence shell holds 1.53 s and 3.44 p electrons, of which the p orbital along the axis of Vzz holds 1.12 electrons, and the two across it 1.16 each on average. These counts move charge from anions to cations, so they compare only between sites with like neighbours, and to about 0.03 electron. In our tests such counts followed large changes of a gradient, but not always those of about 10%. In a few test crystals an s electron was worth about −19 mm/s of shift, and a p electron +1."]}, "run_times": {"this_property": ["r²SCAN single point with electric field gradients, 2 runs (10 atoms): 17 s (768 k-points) and 28 s (1,620 k-points) on 16 vCPUs (AMD EPYC).", "r²SCAN single point (10 atoms, 384 k-points): 49 s on 4 vCPUs (AMD EPYC).", "Together these used 15 vCPU-minutes."]}}